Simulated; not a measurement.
{"formula": "ZrFeAs2", "space_group": "P4/nmm", "property": "orbital make-up of the electronic states", "method": {"name": "r²SCAN, with Löwdin's projections of the states", "program": "our DFT code", "known_error": "In our tests on 61 crystals, our DFT code and VASP agreed within 0.05 eV on a centre and 1 point on a share nine times in ten, but another choice of orbitals often changes a share by 10 to 60% of itself, and typically moves a centre by 0.1 eV, or by 0.3 for an early metal's d and 0.7 for a metal's p."}, "notes": ["Our DFT code projects the states on free atoms' orbitals, made orthogonal by Löwdin's method, and our own script averages over energy, so counts and shares are approximate.", "A shell's centre is the mean energy of the middle 80% of its filled states, over all its element's atoms, and its marks are the means around their 10% and 90% points. Its count includes its share of the bonds, so a formally empty shell has one too.", "Energies are from the Fermi level, and states are counted down to −12 eV, or −17 for Zr 4d, As 4s and As 4p. A shell may have gaps between its marks, so its centre is a mean and needn't be a level. Weight in a distant band can pull a mark far out, and the centre too.", "Densities of states are of both spins, and are converged to about 5%, except beside narrow peaks and in dips. Those at the Fermi level are averaged over about 0.1 eV, so beside a steep edge they take in its tail.", "The rest of the states lies in shells that aren't named, such as most elements' outer s, or in no orbital, as between the atoms. Most metals' empty p shells aren't projected on, so their neighbours' counts and shares take in part of that weight.", "The remaining notes are on the crystal's structure and ground state.", "r²SCAN puts the magnetic metals Cr, Fe and Co too low in energy beside many of their compounds, so one that has been made can seem unstable, most of all where that element is among its competing phases.", "In square sheets of Fe in tetrahedra, r²SCAN gives moments that are too large, and often a gap. Real crystals with such sheets are mostly metals, with smaller moments or, as in FeSe and LiFeAs, no magnetic order.", "r²SCAN can give a metal moments that are too large, or that the real one lacks, and can choose the wrong order."], "structure": {"origin_choice": 2, "cell": {"a": 3.743, "c": 9.641}, "sites": [["Zr", "2c", 0.25, 0.25, 0.2778], ["Fe", "2a", 0.75, 0.25, 0], ["As", "2b", 0.75, 0.25, 0.5], ["As", "2c", 0.25, 0.25, 0.824]], "relaxed_in": "r²SCAN", "starting_structure": "a calculated one from the Alexandria database"}, "values": {"filled_shells": {"Zr 4d": {"electrons_per_atom": 3.2, "centre_eV": -3.49, "lower_mark_eV": -9.0, "upper_mark_eV": -0.9}, "Fe 3d": {"electrons_per_atom": 6.7, "centre_eV": -3.18, "lower_mark_eV": -5.1, "upper_mark_eV": -1.2}, "As 4s": {"electrons_per_atom": 1.6, "centre_eV": -12.16, "lower_mark_eV": -14.2, "upper_mark_eV": -6.7}, "As 4p": {"electrons_per_atom": 3.7, "centre_eV": -4.6, "lower_mark_eV": -7.7, "upper_mark_eV": -1.9}}, "states_at_the_fermi_level_per_eV_per_atom": 0.44, "mean_states_per_eV_per_atom_in_ranges_from_the_fermi_level": {"−1.5 to 0 eV": 0.35, "−0.3 to 0 eV": 0.33, "0 to 0.3 eV": 0.56, "0 to 1.5 eV": 0.77}, "shares_at_the_fermi_level_percent": {"Zr 4d": 41, "Fe 3d": 37, "As 4p": 14, "As 4s": 3, "the rest": 5}, "states_at_the_fermi_level_per_eV_per_atom_of_its_element": {"Zr 4d": 0.72, "Fe 3d": 0.67, "As 4s": 0.023, "As 4p": 0.12}}, "ground_state": {"method": "r²SCAN", "program": "our DFT code", "energy_above_hull_meV_per_atom": 35, "magnetic_order": "antiferromagnetic"}, "notes_on_the_results": {"notes": ["Within 1.5 eV of the Fermi level the density of states, per eV and atom and averaged over about 0.1 eV, is highest (1.04) at +1.05 eV. Within 1.5 eV of the Fermi level it is lowest (0.24) at −0.75 eV."]}, "run_times": {"this_property": ["Our DFT code, r²SCAN single point with density of states (16 atoms, 300 k-points, 1,296-point k-mesh for the density of states, spin-polarised): 87 s on 16 vCPUs (Intel Xeon)."]}}